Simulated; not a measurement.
{"formula": "SiO2", "space_group": "I-42d", "property": "vacancy", "of": {"defect": "O vacancy", "charge": 0}, "method": {"name": "r²SCAN supercell, relaxed in a fixed cell", "program": "dft", "known_error": "In 25 pure metals the vacancy's energy was 0.3 eV from the measured one on average and up to 1.1 eV off, and O's in twelve oxides 0.8 eV and up to 1.9; no alloy or metallic compound was checked, and of magnetic compounds only two oxides, whose O vacancies were 0.3 and 0.9 eV too high."}, "notes": ["It is in a supercell of 72 atoms that repeats every 10.1 Å.", "In the compound the chemical potential of O is at most its element's, and wherever it is lower, the vacancy costs less by as much.", "Only the neutral defect was calculated, though in a crystal with a gap a charged one may cost less.", "The remaining notes are on the crystal's structure and ground state.", "A real form can lie above another if it is made at high pressure or temperature. DFT can also misrank two forms, as r²SCAN puts rutile above anatase, and hcp Co above bcc.", "The gap in r²SCAN is typically 20 to 30% too narrow, by our tests."], "caution": "The crystal's structure or ground state is in some doubt; see the notes after the results.", "structure": {"cell": {"a": 4.951, "c": 7.315}, "sites": [["Si", "4a", 0, 0, 0], ["O", "8d", 0.0972, 0.25, 0.125]], "relaxed_in": "r²SCAN", "starting_structure": "a calculated one from the Materials Project"}, "values": {"formation_energy_with_its_atom_put_in_its_element_eV": 5.46, "the_same_with_no_atom_moved_eV": 6.77, "element_as": "O₂ molecules", "change_of_net_moment_muB": 0.0}, "ground_state": {"method": "r²SCAN", "program": "dft", "energy_above_hull_meV_per_atom": 6, "magnetic_order": "none"}, "notes_on_the_results": {"notes": ["Relaxing moves the nearest atoms: 2 Si by 0.29 Å inwards on average. The distances that shorten by 0.4 Å or more, to under 3.6 Å, are 1 Si–Si from 3.08 to 2.41 Å, 2 O–Si from 3.85 to 3.34 Å and 2 O–Si from 4.22 to 3.41 Å. One further O atom moves by 0.6 Å.", "The crystal's gap in r²SCAN is 6.55 eV, and the vacancy leaves 2.0 electrons in it, about 0.7 eV above the valence band.", "A learned potential (PET-OMat) gave DFT its first guess, and found no other low minimum by pushing the atoms around this vacancy. From the undistorted crystal, DFT reached the same energy.", "The remaining notes are on the crystal's structure and ground state.", "The crystal lies 6 meV per atom above another structure of this formula, a measured one (COD 9005017) in space group P3_221."]}, "run_times": {"this_property": ["The learned potential PET-OMat, relaxations of a supercell with a vacancy (71 atoms, 1 defect position): 2.5 min on 16 vCPUs (AMD EPYC).", "r²SCAN relaxation in a fixed cell, 3 runs (9 k-points): from 28 s (71 atoms, 7 steps) to 50 s (71 atoms, 8 steps) on 16 vCPUs (AMD EPYC), summing to 1.8 min.", "r²SCAN single point, 6 runs (71 atoms): from 17 s (9 k-points) to 42 s (9 k-points, spin-polarised) on 16 vCPUs (AMD EPYC), summing to 3.0 min.", "r²SCAN single point, 2 runs (6 atoms): 5 s (6×6×6 k-mesh) and 5 s (108 k-points) on 4 vCPUs (AMD EPYC).", "Together these used 2.0 vCPU-hours.", "Its runs, timed or not, include those on the perfect crystal, but not any shared ones behind its element's energy."]}}